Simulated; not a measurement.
{"formula": "BaMgAg2In2", "space_group": "P-3m1", "property": "optical response and colour of a metal", "method": {"name": "r²SCAN", "program": "dft", "known_error": "In our tests on 21 metals, its reflectance near 633 nm missed the measured one by 4 percentage points in the median, but by 19 to 28 in copper, TiN and AuAl₂, and in an earlier test by 38 in VN."}, "notes": ["The spectrum is that of independent particles, without local fields or spin–orbit coupling. The free electrons' damping isn't calculated, but taken as 0.1 eV. The transitions between bands are smeared by 0.1 eV, and their lifetimes, which would smooth peaks and dips, are left out.", "A reflectance is a flat surface's at normal incidence, and the colour is that of its mirror reflection in daylight. They and ε are means over polarisations. The film is free-standing and has that mean ε, and the sunlight is AM1.5G. The sphere is far smaller than the wavelength, and a value for a range is a mean over photon energy. The dip is the lowest clear local minimum from 390 to 750 nm, and its place is only rough.", "r²SCAN puts the filled d bands of Ag too high, so any transitions from them begin too low, in a true metal by some tenths of an eV.", "The lowest plasmon is taken as the first energy at which ε₁ rises through zero with an ε₂ under 2, or under 5 if that zero is sharp. The strongest peak of energy loss can lie far higher. Over 8 eV ε₁ often grazes zero, so the plasmon can be many eV wide, and another zero could have counted. Its energy hasn't been tested against measurement."], "values": {"unscreened_plasma_energy_of_free_electrons_eV": 4.75, "least_unscreened_plasma_energy_over_polarisations_eV": 1.95, "polarisation_of_plasmon_and_onset": "across c", "lowest_plasmon_eV": 8.79, "interband_onset_eV": null, "reflectance_percent": {"450 nm": 60, "550 nm": 49, "633 nm": 54, "650 nm": 55}, "permittivity_at_633_nm": {"ε1": -4.7, "ε2": 15}, "dip_in_reflectance": {"wavelength_nm": 570, "reflectance_percent": 47}, "interband_ε2": {"0.5 eV": 24, "0.75 eV": 38, "1 eV": 20, "1.25 eV": 13, "1.5 eV": 16, "2 eV": 14, "3 eV": 10, "5 eV": 3.2}, "plasmonic_quality_−ε1/ε2_at_633_nm": 0.31, "colour_CIELAB": {"L*": 76, "a*": 3, "b*": -8, "C*": 9}, "sunlight_absorbed_by_an_opaque_piece_percent": 39, "daylight_through_a_10_nm_film_percent": 28, "width_of_hyperbolic_range_eV": 0.62, "absorption_of_a_small_sphere_in_water_um2_per_um3": {"400 to 700 nm": 18, "700 to 1350 nm": 5.6}, "mean_interband_ε2_from_800_to_2500_nm": 23}, "structure": {"cell": {"a": 4.759, "c": 8.145}, "sites": [["Ba", "1a", 0, 0, 0], ["Mg", "1b", 0, 0, 0.5], ["Ag", "2d", "1/3", "2/3", 0.3434], ["In", "2d", "1/3", "2/3", 0.7029]], "relaxed_in": "r²SCAN", "starting_structure": "a calculated one from the Alexandria database"}, "ground_state": {"method": "r²SCAN", "program": "dft", "energy_above_hull_meV_per_atom": 64, "magnetic_order": "none"}, "notes_on_the_results": {"notes": ["The free electrons' plasma energy is 4.75 eV (5.6 across c and 2.0 along c). The plasmon is given for light polarised across c, where the crystal conducts best. That polarisation's ε₁ first rises through zero at 2.06 eV, but with an ε₂ of 12 that is too damped to count as a plasmon. The lowest zero that is sharp, or has little loss, is the plasmon at 8.79 eV.", "Up to 8 eV, the mean ε₂ of the transitions between bands has local peaks of 39 at 0.7 eV, 22 at 1.7 eV, 17 at 2.4 eV and 9.0 at 3.9 eV. For light polarised across c, the ε₂ of the transitions between bands is already over 1 at 0.3 eV, the lowest energy that is looked at, so no onset is given. A clear window, in which it stays under 1 just above the plasmon, is looked for only where the plasmon lies under 5 eV.", "At 633 nm, by axis, ε is −2.0 + 11i across c and −10 + 23i along c. Depending on the polarisation, it reflects 48% across c and 65% along c, a contrast of 17 points.", "Between 0.5 and 5 eV, a small sphere of it in water absorbs with its most prominent peak at 2.08 eV, where its cross-section for each volume is 16 μm² per μm³ and ε is 0.50 + 12i for the polarisation that absorbs most. By 5 eV that cross-section has risen further, to 143. The sphere's plasmon needs ε₁ near −3.5 and a small ε₂.", "From 0.85 eV to 1.47 eV the crystal is hyperbolic: ε₁ is negative for one polarisation and positive for another, and in both larger in size than ε₂. The loss matters least at 1.09 eV, where ε is −33 + 20i across c and 23 + 14i along c. Its lower end is set by the negative ε₁, and just beyond it ε is −49 + 49i across c. Its upper end is set by the positive ε₁, and just beyond it ε is 27 + 27i along c."]}, "run_times": {"this_property": ["r²SCAN single point with independent-particle optics (6 atoms, 450 k-points, 94 bands, k·p interpolation between the k-points): 62 s on 4 vCPUs (AMD EPYC)."]}}